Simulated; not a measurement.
{"formula": "BaGeP", "space_group": "Pmma", "property": "electric field gradients and quadrupole couplings", "method": {"name": "r²SCAN+rVV10", "program": "dft", "known_error": "In our tests on 74 crystals, 83 quadrupole couplings of various elements lay typically 10% from the measured ones, and within 25% four times in five, though small ones can be far off."}, "notes": ["The gradients are for atoms at rest. Vzz is the tensor's principal value of largest size. A coupling is the size of eQVzz/h, for the isotope's tabulated quadrupole moment Q (Stone, IAEA, INDC(NDS)-0833, 2021)."], "caution": "Some of these results are doubtful; see the notes after them.", "values": {"sites": {"Ba": {"Vzz_1e21_V_per_m2": 8.71, "asymmetry": 0.65, "Vzz_axis": "along c", "isotope": "137Ba", "quadrupole_coupling_size_MHz": 49.7, "highest_NQR_line_MHz": 26.5}, "Ge": {"Vzz_1e21_V_per_m2": -15.5, "asymmetry": 0.29, "isotope": "73Ge", "quadrupole_coupling_size_MHz": 73.7, "highest_NQR_line_MHz": 12.2}, "P": {"Vzz_1e21_V_per_m2": 5.02, "asymmetry": 0.8}}}, "structure": {"cell": {"a": 4.937, "b": 4.24, "c": 8.064}, "sites": [["Ba", "2e", 0.25, 0, 0.208], ["Ge", "2f", 0.25, 0.5, 0.5652], ["P", "2f", 0.25, 0.5, 0.8409]], "relaxed_in": "r²SCAN+rVV10", "starting_structure": "a calculated one from the Alexandria database"}, "ground_state": {"method": "r²SCAN+rVV10", "program": "dft", "energy_above_hull_meV_per_atom": 123, "magnetic_order": "none"}, "notes_on_the_results": {"notes": ["At Ge and P, a coarser mesh of k-points may change the gradient by up to a quarter, or by 0.04 × 10²¹ V/m² where it is small.", "Where the asymmetry is near 1, Vzz's sign and axis say little."]}, "run_times": {"this_property": ["r²SCAN+rVV10 single point with electric field gradients, 2 runs (6 atoms): 8 s (1,144 k-points) and 16 s (2,352 k-points) on 16 vCPUs (Intel Xeon)."]}}